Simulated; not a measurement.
{"formula": "La2NiRuO6", "space_group": "R-3", "property": "Bader charges", "method": {"name": "r²SCAN+U (U = 2.4 eV on Ni), with Bader's analysis of the density", "program": "our DFT code", "known_error": "In our tests on over 100 crystals, our DFT code's and VASP's mean charges of an element differed by 0.01 e in the median, and by about 0.3 e at most, in perchlorates, where our DFT code's match a calculation with all the electrons."}, "notes": ["A Bader charge is not an oxidation state: in a salt it's usually smaller, and in an alloy it also counts how the atoms share the space.", "Our own script averages the atoms' charges, and gives any maximum of the density on a bond between two like atoms of a non-metal or metalloid to those atoms.", "The remaining notes are on the crystal's structure and ground state.", "r²SCAN+U can choose the wrong magnetic order, or give one to a crystal that really has none.", "With a U, an order of the d orbitals can distort a crystal far more than it really does."], "caution": "The crystal's structure or ground state is in some doubt; see the notes after the results.", "values": {"mean_charges_e": {"La": 2.15, "Ni": 1.34, "Ru": 1.79, "O": -1.24}, "mean_basin_volumes_Å3": {"La": 17.5, "Ni": 8.3, "Ru": 10.3, "O": 11.5}}, "structure": {"cell": {"a": 5.685, "c": 13.101}, "sites": [["La", "6c", 0, 0, 0.2512], ["Ni", "3a", 0, 0, 0], ["Ru", "3b", 0, 0, 0.5], ["O", "18f", 0.0038, 0.4223, 0.2484]], "relaxed_in": "r²SCAN+U (U = 2.4 eV on Ni)", "starting_structure": "a calculated one from the Alexandria database"}, "ground_state": {"method": "r²SCAN+U", "program": "our DFT code", "energy_above_hull_meV_per_atom": 10, "magnetic_order": "ferrimagnetic"}, "notes_on_the_results": {"notes": ["The remaining notes are on the crystal's structure and ground state.", "The crystal's relaxation began in space group C2/m with 10 atoms in the primitive cell, and didn't keep that symmetry, though it ended within 0.03 Å of some that it had lacked.", "The crystal lies 10 meV per atom above another structure of this formula, a measured one (COD 1530733) in space group P2_1/c.", "Against the structure on which the magnetic orders were first compared, the lowest one's relaxation strains the crystal by up to 3.3% and shifts atoms by up to 0.33 Å.", "The crystal has moments on Ru, which has no U, and in our tests on such compounds the gap in r²SCAN+U was typically a third of HSE06's.", "The ground state leaves out spin–orbit coupling, which is strong on Ru, and can change or remove the moments, and with them the order and any gap."]}, "run_times": {"this_property": ["Our DFT code, r²SCAN+U single point with Bader charges (20 atoms, 192 k-points, spin-polarised): 2.2 min on 16 vCPUs (Intel Xeon)."]}}